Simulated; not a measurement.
{"formula": "Cu2ZnGeS4", "space_group": "I-4", "property": "point defect", "of": {"defect": "Fe on Zn's site"}, "method": {"name": "r²SCAN supercell at one k-point, searched from several starting structures in PBEsol, corrected for its size, and set against HSE06's band edges", "program": "VASP 6.6.1, with our DFT code for the band edges and the permittivity, and pydefect 0.10.1 for the correction", "known_error": "Twenty-nine levels of Ti to Cu, nearly all in tetrahedral semiconductors, were 0.2 eV from measured ones on average, but both in gaps of over 3.5 eV were 0.8 too high; formation energies were 0.5 eV off for Schottky and Frenkel pairs, nearly all in halides, and a like calculation of neutral oxygen vacancies was 0.8 eV off."}, "notes": ["Charges from +2 to −2 were calculated, in a supercell of 48 atoms whose images lie 9.9 Å apart. There, at one mean-value k-point, away from Γ, VASP relaxed 22 defect structures with PBEsol, and then, with r²SCAN, the best at each charge that the defect held. A relaxation stops, often at its first step in the second functional, once it is predicted to gain under 4 meV more in the first or 8 meV in the second, and that gain is counted. One that runs out of steps may have up to 50 meV left. The size correction (after Kumagai and Oba) uses a static permittivity of 10.3 to 10.7 by axis.", "Where Fe has a partly filled d or f shell, its levels are less sure, since r²SCAN misplaces such a shell.", "The remaining notes are on the crystal's structure and ground state.", "r²SCAN puts Cu's and Ag's filled d levels too high, so such a compound's gap is typically 0.6 to 1.1 eV too narrow, and can close."], "caution": "Some of these results are doubtful; see the notes after them.", "structure": {"cell": {"a": 5.308, "c": 10.526}, "sites": [["Cu", "2a", 0, 0, 0], ["Cu", "2c", 0, 0.5, 0.25], ["Zn", "2b", 0, 0, 0.5], ["Ge", "2d", 0, 0.5, 0.75], ["S", "8g", 0.2423, 0.2501, 0.8729]], "relaxed_in": "r²SCAN", "starting_structure": "a calculated one from the Materials Cloud three-dimensional crystals database, as copied in the data set Massive Atomic Diversity"}, "values": {"host_band_gap_eV": 1.9, "stable_charges": [1, 0, -1], "transition_levels": [{"charges": "+1/0", "above_valence_band_eV": 0.43, "below_conduction_band_eV": 1.47}, {"charges": "0/-1", "above_valence_band_eV": 1.73, "below_conduction_band_eV": 0.18}], "formation_energy_with_fermi_level_at_valence_band_top_eV": {"+2": 0.42, "+1": -0.46, "0": -0.03, "-1": 1.7, "-2": 4.24}, "formation_energy_with_fermi_level_in_mid_gap_eV": -0.03, "growth_for_these_energies": {"favours_the_defect": "most", "chemical_potentials_from_elements_at_0_K_eV": {"Fe": -0.73, "Zn": -1.48}, "in_equilibrium_with": ["solid Cu₂FeGeS₄ from the Materials Project"]}, "unpaired_electrons": {"+1": 5, "0": 4, "-1": 3}, "capture_of_a_carrier": {"charge_before": 1, "captures": "electron", "zero_phonon_line_eV": 1.47, "relaxation_energy_eV": 0.1, "mean_phonon_energy_meV": null, "huang_rhys_factor": null, "classical_barrier_to_nonradiative_capture_eV": null, "emission_peak_if_radiative_eV": 1.37, "emission_width_at_300_K_eV": 0.17}}, "ground_state": {"method": "r²SCAN", "program": "our DFT code", "energy_above_hull_meV_per_atom": 0, "magnetic_order": "none"}, "notes_on_the_results": {"notes": ["Aligned by the mean electrostatic potential, HSE06's valence-band top lies 0.68 eV below r²SCAN's, and its conduction-band bottom 0.18 eV above r²SCAN's, whose gap is 1.04 eV with the supercell's settings. Unless it is said below, a deep level stays put while those edges move, so its depth changes by that edge's shift.", "At a charge of 0, with four unpaired electrons and 88% of the atoms' spin on one Fe, it has 4 S at 2.31 Å, where Zn had 4 S at 2.33 Å. At a charge of −1, with three unpaired electrons and 93% of the atoms' spin on one Fe, it has 4 S at 2.28 Å, where Zn had 4 S at 2.33 Å. At a charge of +1, with five unpaired electrons and 77% of the atoms' spin on one Fe, it has 4 S at 2.31 Å, where Zn had 4 S at 2.33 Å.", "At a charge of +1 the defect can capture an electron from the conduction-band bottom, which frees 1.47 eV. The atoms then move, by 0.8 amu^½ Å in mass-weighted distance, and give 0.10 eV to phonons, so the emission peaks at 1.37 eV. Of that relaxation, 0.05 eV is the correction for the cell's size, mostly for the ions' polarisation beyond it. The motion and its forces are only those within the cell. They relax too little within the cell for the phonons' energy to be told from noise, but by a classical estimate the band is 0.17 eV wide at half its height at 300 K. As it came, that energy is 33 meV, for a Huang–Rhys factor of 3.1, which is only for information. The two states' parabolas cross 4.6 eV up, which is the classical barrier to capture without light. Any error in HSE06's gap passes into these energies. This isn't the light of a transition within Fe's own d or f shells, which wasn't calculated. With so little relaxation the barrier can't be told from noise either. In our tests in GaN, this method's emission peaks were 0.15 to 0.9 eV too low.", "With the Fermi level less than 0.46 eV above the valence-band top, or less than 0.20 eV below the conduction-band bottom, its energy is below zero, so it would form until it had pushed the Fermi level back. When neutral it costs about nothing, so it mixes freely with the host.", "At a charge of +2 and −2, where it isn't stable, the last carriers may be the band's own, which only so small a cell holds near the defect. The level (+1/0) lies inside r²SCAN's own valence band, and would leave the gap if it moved with that edge to HSE06's. The level (0/−1) lies inside r²SCAN's own conduction band, and would leave the gap if it moved with that edge to HSE06's. An electron that might trap itself beside it wasn't sought. Only the nearest neighbours are listed, so longer bonds may be left out."]}, "run_times": {"this_property": ["Our DFT code, r²SCAN single point (8 atoms, 75 k-points): 6 s on 4 vCPUs (AMD EPYC).", "Our DFT code, HSE06 single point with band energies (8 atoms, 5×5×5 k-mesh, bands at 1 k-point): 59 s on 16 vCPUs (AMD EPYC).", "Our DFT code, r²SCAN single point with band energies (8 atoms, 128 k-points, bands at 4 k-points): 8 s on 4 vCPUs (AMD EPYC).", "Our DFT code, r²SCAN DFPT Γ-point phonons, permittivity and Born charges with their ground state (8 atoms, 144 k-points, 9×9×9 k-mesh for the density and further k-points of its own for the field's response): 57 s on 16 vCPUs (AMD EPYC).", "pydefect, finite-size charge corrections, 24 runs: 2 to 4 s each on 4 vCPUs (AMD EPYC), summing to 60 s.", "Its runs, timed or not, include those on the perfect crystal, and any on an element, but not those behind its hull of competing phases."]}}